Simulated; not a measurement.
{"formula": "WCl4", "space_group": "C2/m", "property": "relaxed structure and ground state", "method": {"name": "r²SCAN", "program": "VASP 6.6.1", "in_general": "The crystal is relaxed with density functional theory in VASP, a plane-wave PAW code, using r²SCAN, a meta-GGA functional, with spin. DFT starts from a learned potential's guess (PET-MAD or PET-OMat) where that lies near the starting structure, and from the starting structure too where the guess goes far. A few collinear magnetic orders are tried wherever a moment survives, and the relaxation keeps the starting symmetry unless such an order lowers it. All this is at 0 K, for perfectly ordered crystals, without zero-point energy, spin–orbit coupling, a Hubbard U or long-range dispersion forces. VASP gives the energies, forces and stresses, and our own optimiser moves the atoms and the cell, with the stress corrected for the finite cutoff."}, "structure": {"cell": {"a": 12.195, "b": 6.461, "c": 8.294, "beta": 130.82}, "sites": [["W", "4g", 0, 0.2036, 0], ["Cl", "4i", 0.2117, 0, 0.1825], ["Cl", "4i", 0.3238, 0, 0.8479], ["Cl", "8j", 0.0221, 0.2383, 0.295]], "relaxed_in": "r²SCAN", "starting_structure": "a calculated one from the Materials Project", "before_relaxation": {"space_group": "C2/m", "cell": {"a": 12.186, "b": 6.467, "c": 8.289, "beta": 130.82}, "sites": [["W", "4g", 0, 0.2036, 0], ["Cl", "4i", 0.212, 0, 0.1833], ["Cl", "4i", 0.3233, 0, 0.8472], ["Cl", "8j", 0.0216, 0.2383, 0.295]]}}, "values": {"volume_Å3_per_atom": 24.73, "density_g_per_cm3": 4.37, "formation_energy_eV_per_atom": -1.042, "cohesive_energy_eV_per_atom": 3.66, "band_gap_eV": 0.47, "least_direct_gap_eV": 0.55, "magnetic_order": "none"}, "notes_on_the_results": {"notes": ["Relaxed WCl₄: space group C2/m, 10 atoms in the primitive cell, 24.73 Å³ per atom, 4.37 g/cm³", "Neighbours: W has 6 Cl (2 at 2.29, 2 at 2.36 and 2 at 2.52 Å) and 1 W at 2.63 Å [WCl₆ octahedron, angles 81 to 112°]. Cl1 has 2 W at 2.36 Å (68° apart). Cl2 has 2 W at 2.52 Å (99° apart). Cl3 has 1 W at 2.29 Å.", "The strongest bonds, judged by their lengths, form chains, and the shortest contact between those is Cl–Cl at 3.67 Å.", "Formation energy: −1.042 eV per atom, from bcc W (space group Im-3m) and Cl₂ molecules.", "Cohesive energy: 3.66 eV per atom, from free atoms. The elements' own are W 7.98, Cl 1.28. These all leave out spin–orbit coupling, which usually lowers a free atom's energy more than a bound one's, and so would probably lower the crystal's cohesive energy by up to about 0.10 eV per atom.", "Magnetism: no moments. No lower state came from starting with parallel or opposed spins.", "Band gap (r²SCAN): 0.47 eV, indirect, from a point near k = (0, 0.71, 0) to the zone-boundary point k = (1, 0, −0.5). The least direct gap is 0.55 eV, at a point near k = (0, 0.7, 0). Here k is in the reciprocal axes of the conventional cell."]}, "run_times": {"this_calculation": ["VASP, r²SCAN single point, 3 runs (10 atoms, light settings): from 61 s (45 k-points) to 4.0 min (45 k-points, spin-polarised) on 4 vCPUs (AMD EPYC), summing to 7.0 min.", "VASP, r²SCAN single point (10 atoms, 128 k-points): 72 s on 16 vCPUs (Intel Xeon).", "The learned potential PET-OMat, finite-difference Hessian to precondition DFT's relaxation, 2 runs (10 atoms): 9 to 11 s each on 4 vCPUs (AMD EPYC).", "VASP, r²SCAN relaxation, 2 runs (10 atoms): 2.9 min (45 k-points, 4 steps) and 4.6 min (100 k-points, 3 steps) on 16 vCPUs.", "VASP, r²SCAN single point with band energies (10 atoms, 100 k-points, bands at 258 k-points): 6.9 min on 16 vCPUs (AMD EPYC).", "Together these used 4.6 vCPU-hours."]}}